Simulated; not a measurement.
{"formula": "Mg3Au2Zn7", "space_group": "R-3m", "property": "electric field gradients and quadrupole couplings", "method": {"name": "r²SCAN", "program": "dft", "known_error": "These runs use's own PAW data, which differ from the ground state's."}, "notes": ["The gradients are for atoms at rest. Vzz is the tensor's principal value of largest size. A coupling is the size of eQVzz/h, for the isotope's tabulated quadrupole moment Q (Stone, IAEA, INDC(NDS)-0833, 2021). A site's number counts its element's sites in the structure's order.", "Spin–orbit coupling is left out, which can move the gradients at and beside Au. In our tests it moved some heavy elements' by next to nothing, and Bi's in Bi₂Se₃ by over half."], "structure": {"cell": {"a": 5.15, "c": 25.774}, "sites": [["Mg", "3a", 0, 0, 0], ["Mg", "6c", 0, 0, 0.1451], ["Au", "6c", 0, 0, 0.334], ["Zn", "3b", 0, 0, 0.5], ["Zn", "18h", 0.1646, 0.8354, 0.2465]], "relaxed_in": "r²SCAN", "starting_structure": "a calculated one from the Alexandria database"}, "values": {"sites": {"Mg1": {"Vzz_1e21_V_per_m2": 1.97, "asymmetry": 0.0, "isotope": "25Mg", "quadrupole_coupling_size_MHz": 9.46, "highest_NQR_line_MHz": 2.84}, "Mg2": {"Vzz_1e21_V_per_m2": null}, "Au": {"Vzz_1e21_V_per_m2": -6.69, "asymmetry": 0.0, "Vzz_axis": "along c", "isotope": "197Au", "quadrupole_coupling_size_MHz": 88.5, "highest_NQR_line_MHz": 44.3}, "Zn1": {"Vzz_1e21_V_per_m2": -2.87, "asymmetry": 0.0, "isotope": "67Zn", "quadrupole_coupling_size_MHz": 8.47, "highest_NQR_line_MHz": 2.54}, "Zn2": {"Vzz_1e21_V_per_m2": 3.34, "asymmetry": 0.32, "isotope": "67Zn", "quadrupole_coupling_size_MHz": 9.84, "highest_NQR_line_MHz": 2.89}}}, "ground_state": {"method": "r²SCAN", "program": "dft", "energy_above_hull_meV_per_atom": 38, "magnetic_order": "none"}, "notes_on_the_results": {"notes": ["In 10²¹ V/m², Vzz comes out as +0.21 (asymmetry 0.00) at Mg2. That isn't given as a value, since it changes much with the k-points.", "By Löwdin's projections in the DFT code, Au's d orbitals hold 9.79 electrons, and dxy + dx²−y² − (dxz + dyz)/2 − dz² is +0.03, with z along the axis of Vzz. These counts move charge from anions to cations, so they compare only between sites with like neighbours, and to about 0.03 electron. A positive imbalance makes Vzz more positive, but uneven p orbitals, which aren't counted, often outweigh it.", "The gradient at Au is less sure than the known error says. Those of linear gold(I) were 11 to 38% too small, and those of square-planar gold(III) up to 1.9 mm/s off, most of all where the measured one is near zero.", "At Mg1, Zn1 and Zn2, a coarser mesh of k-points may change the gradient by up to a quarter, or by 0.04 × 10²¹ V/m² where it is small."]}, "run_times": {"this_property": ["r²SCAN single point with electric field gradients (12 atoms, 1,323 k-points): 35 s on 4 vCPUs (Intel Xeon).", "r²SCAN single point with electric field gradients on a coarser k-mesh as a check (12 atoms, 500 k-points): 47 s on 4 vCPUs (Intel Xeon).", "r²SCAN single point (12 atoms, 500 k-points): 28 s on 4 vCPUs (AMD EPYC).", "Together these used 7.3 vCPU-minutes."]}}